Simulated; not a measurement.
{"formula": "Cr4Rh7Pt", "space_group": "P-1", "property": "magnetic ground state among collinear orders", "method": {"name": "r²SCAN", "program": "dft", "known_error": "On metals of V to Ni other than oxides and halides in our tests, it told rightly whether a magnet has a net moment or is an antiferromagnet in 82 of 96, made strong magnets' net moments 14% too large on average, and gave moments to 13 of 22 that have no magnetic order. Its competing phases and elements may have used any of our builds. Put on one zero, their energies agreed within 0.13 meV per atom in nine of ten, but about one magnetic run in fifty ended in another state."}, "notes": ["The moments are spins alone, and a site's is that within a sphere whose radius is about 0.4 of its atom's shortest bond.", "A label such as Cr1 counts that element's sites, in the structure's order.", "The values with spin–orbit coupling rest on a further run, with no atom moved and the spins started along c. All the others leave it out.", "r²SCAN puts the magnetic metals Cr, Fe and Co too low in energy beside many of their compounds, so one that has been made can seem unstable, most of all where that element is among its competing phases.", "Plain r²SCAN's moments in the antiferromagnetic metals that we tested were about right where the measured ones are large, but 1 to 2 μB too high where those are about 2 μB or less. Plain r²SCAN also gives moments, small or large, to many metals that have no magnetic order.", "r²SCAN's large moments on Cr made several metals' volumes over 5% too large in our tests."], "caution": "Some of these results are doubtful; see the notes after them.", "structure": {"cell": {"a": 4.682, "b": 5.356, "c": 7.097, "alpha": 79.04, "beta": 71.04, "gamma": 89.83}, "sites": [["Cr", "2i", 0.1715, 0.9193, 0.3334], ["Cr", "2i", 0.3327, 0.3366, 0.6653], ["Rh", "1a", 0, 0, 0], ["Rh", "2i", 0.1656, 0.4126, 0.3409], ["Rh", "2i", 0.3338, 0.8383, 0.6593], ["Rh", "2i", 0.5007, 0.2477, 0.9968], ["Pt", "1c", 0, 0.5, 0]], "relaxed_in": "r²SCAN", "starting_structure": "a calculated one from the Alexandria database"}, "values": {"magnetic_order": "antiferromagnetic", "kind_of_order_is_decided_in_this_method": true, "net_moment_μB_per_formula_unit": 0.0, "site_moments_μB": {"Cr1": [2.77, -2.77], "Cr2": [2.81, -2.81], "Rh2": [0.12, -0.12], "Rh3": [0.12, -0.12]}, "with_spin_orbit": {"sizes_of_spin_moments_μB": {"Cr": 2.78}}, "without_it_on_the_same_k_points": {"sizes_of_spin_moments_μB": {"Cr": 2.79}}, "list_of_orders": [{"order": "spins opposed in all of the Cr1–Cr2 pairs at 2.73 Å, all at 2.76 Å, all of the Cr1–Cr1 pairs at 2.77 Å and half at 4.56 Å", "energy_meV_per_magnetic_atom": -132}, {"order": "the ground state's order (spins opposed in all of the Cr1–Cr2 pairs at 2.73 Å, all at 2.76 Å, all of the Cr1–Cr1 pairs at 2.77 Å and all at 4.56 Å)", "energy_meV_per_magnetic_atom": -122}, {"order": "spins opposed in all of the Cr1–Cr2 pairs at 2.73 Å, all at 2.76 Å, none of the Cr1–Cr1 pairs at 2.77 Å and none at 4.56 Å", "energy_meV_per_magnetic_atom": -108}, {"order": "parallel spins", "energy_meV_per_magnetic_atom": 0}]}, "ground_state": {"method": "r²SCAN", "program": "dft", "energy_above_hull_meV_per_atom": 83}, "notes_on_the_results": {"notes": ["By their coarse meshes of k-points, the list's energies can be several meV off.", "Spins are opposed in all of the Cr2–Cr2 pairs at 2.66 Å and in all of the Cr1–Cr1 pairs at 2.69 Å.", "This is the lowest state found from 36 collinear starts. The list's distances and energies, per Cr, are from rougher runs with fewer k-points, on the structure relaxed from parallel spins. With the two compared states relaxed and with the full k-points, this state lies 148 meV per Cr below parallel spins. The order that is lowest in the list ends 1.7 meV per Cr above this one. The list leaves out further states, from −87 up."]}}